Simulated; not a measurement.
{"formula": "LiBa2GaS4", "space_group": "P2_1/m", "property": "electronic permittivity and Born charges", "method": {"name": "HSE06 perturbation theory, with the ions held, on the structure from r²SCAN+rVV10", "program": "dft", "known_error": "In our tests of HSE06 on 19 crystals without moments, the electronic permittivity was typically 2% from the measured one, and at worst 35% too low."}, "notes": ["The indices and the reflectance, at normal incidence, hold well below the gap and above the vibrations, and the polarisability is by Clausius and Mossotti's relation. A single permittivity is a mean over directions, and the single index and the reflectance follow from the mean electronic permittivity. The principal indices are listed lowest first, and the birefringence is their spread.", "Tensors have x along a and y in the plane of a and b, and a Born tensor is that of the atom at its site's listed position, with a row for each direction of the field. An element's sites are numbered in the structure's order.", "The structure's stability wasn't tested in HSE06.", "The remaining notes are on the crystal's structure and ground state.", "The gap in r²SCAN+rVV10 is typically 20 to 30% too narrow, by our tests."], "structure": {"cell": {"a": 7.211, "b": 6.952, "c": 8.226, "beta": 106.59}, "sites": [["Li", "2e", 0.2213, 0.25, 0.3055], ["Ba", "2e", 0.745, 0.25, 0.4367], ["Ba", "2e", 0.7599, 0.25, 0.9398], ["Ga", "2e", 0.2234, 0.25, 0.8042], ["S", "2e", 0.3957, 0.25, 0.0847], ["S", "2e", 0.4018, 0.25, 0.6132], ["S", "4f", 0.0116, 0.0011, 0.7471]], "relaxed_in": "r²SCAN+rVV10", "starting_structure": "a calculated one from the Open Quantum Materials Database"}, "values": {"electronic_permittivity": 4.58, "refractive_index": 2.14, "principal_refractive_indices": [2.126, 2.144, 2.153], "birefringence": 0.027, "reflectance_below_the_gap": 0.132, "electronic_polarisability_Å3_per_formula_unit": 25.7, "electronic_permittivity_tensor": [[4.6, 0, -0.01], [0, 4.52, 0], [-0.01, 0, 4.63]], "born_charges_e": [{"site": "Li", "mean": 1.17, "tensor": [[1.15, 0, -0.03], [0, 1.16, 0], [-0.04, 0, 1.2]]}, {"site": "Ba1", "mean": 2.75, "tensor": [[2.66, 0, 0.16], [0, 2.6, 0], [0, 0, 2.99]]}, {"site": "Ba2", "mean": 2.56, "tensor": [[2.83, 0, -0.13], [0, 2.48, 0], [0.02, 0, 2.38]]}, {"site": "Ga", "mean": 2.48, "tensor": [[2.5, 0, 0], [0, 2.35, 0], [0.01, 0, 2.57]]}, {"site": "S1", "mean": -2.22, "tensor": [[-2.13, 0, -0.21], [0, -1.69, 0], [-0.26, 0, -2.83]]}, {"site": "S2", "mean": -2.27, "tensor": [[-2.59, 0, 0.44], [0, -1.71, 0], [0.48, 0, -2.53]]}, {"site": "S3", "mean": -2.23, "tensor": [[-2.21, -0.13, -0.11], [-0.27, -2.6, -0.1], [-0.11, -0.04, -1.89]]}]}, "ground_state": {"method": "r²SCAN+rVV10", "program": "dft", "energy_above_hull_meV_per_atom": 0, "magnetic_order": "none"}, "run_times": {"this_property": ["HSE06 single point (16 atoms, 18 k-points): 14 s on 16 vCPUs (AMD EPYC).", "HSE06 DFPT permittivity and Born charges with their ground state (16 atoms, 18 k-points, further k-points of its own for the field's response): 3.9 min on 32 vCPUs (Intel Xeon).", "Together these used 2.1 vCPU-hours."]}}